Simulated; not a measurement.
{"formula": "Sr4SbAsO", "space_group": "I4mm", "property": "point defect", "of": {"defect": "Li on Sr's site", "site": ["Sr", "4b", 0, 0.5, 0.1608]}, "method": {"name": "r²SCAN+rVV10 supercell at one k-point, searched from several starting structures in PBEsol, corrected for its size, and set against HSE06's band edges", "program": "VASP 6.6.1, with our DFT code for the band edges and the permittivity, and pydefect 0.10.1 for the correction", "known_error": "Twenty-four acceptors' levels were 0.26 eV from measured ones on average, and mostly too deep, and localised holes were up to 0.8 eV too deep; formation energies were 0.5 eV off for Schottky and Frenkel pairs, nearly all in halides, and a like calculation of neutral oxygen vacancies was 0.8 eV off."}, "notes": ["Charges from +1 to −1 were calculated, in a supercell of 56 atoms whose images lie 9.7 Å apart. There, at one mean-value k-point, away from Γ, VASP relaxed 13 defect structures with PBEsol, and then, with r²SCAN+rVV10, the best at each charge that the defect held. A relaxation stops, often at its first step in the second functional, once it is predicted to gain under 4 meV more in the first or 8 meV in the second, and that gain is counted. One that runs out of steps may have up to 50 meV left. The size correction (after Kumagai and Oba) uses a static permittivity of 14 to 21 by axis. Of three sites it is on the one that is lowest at a charge of −1, by 0.47 and 0.53 eV in PBEsol. Its other charges were started only there, and on another site its levels may differ.", "Only the nearest neighbours are listed, so longer bonds may be left out.", "The remaining notes are on the crystal's structure and ground state.", "The gap in r²SCAN+rVV10 is typically 20 to 30% too narrow, by our tests.", "With spin–orbit coupling a gap in r²SCAN+rVV10 is usually too narrow, so it needn't be nearer the real one than the gap without."], "caution": "Some of these results are doubtful; see the notes after them.", "values": {"host_band_gap_eV": 1.74, "stable_charges": [0, -1], "further_charges_may_be_stable": true, "transition_levels": [{"charges": "0/-1", "above_valence_band_eV": 0.15, "below_conduction_band_eV": 1.59, "kind": "hole localised at the defect"}], "formation_energy_with_fermi_level_at_valence_band_top_eV": {"0": 1.18, "-1": 1.33}, "formation_energy_with_fermi_level_in_mid_gap_eV": 0.46, "growth_for_these_energies": {"favours_the_defect": "most", "chemical_potentials_from_elements_at_0_K_eV": {"Li": -1.06, "Sr": -1.92}, "in_equilibrium_with": ["solid Sr₄Sb₂O from the Materials Project", "solid SrAs from the Materials Project", "solid SrO from the Materials Project", "solid LiSrAs from the Materials Project"]}, "unpaired_electrons": {"0": 1, "-1": 0}, "capture_of_a_carrier": {"charge_before": 0, "captures": "electron", "zero_phonon_line_eV": 1.59, "relaxation_energy_eV": 0.36, "mean_phonon_energy_meV": 25, "huang_rhys_factor": 14.4, "classical_barrier_to_nonradiative_capture_eV": 1.03, "emission_peak_if_radiative_eV": 1.22, "emission_width_at_300_K_eV": 0.34}}, "structure": {"cell": {"a": 4.871, "c": 17.063}, "sites": [["Sr", "2a", 0, 0, 0], ["Sr", "2a", 0, 0, 0.3498], ["Sr", "4b", 0, 0.5, 0.1608], ["Sb", "2a", 0, 0, 0.8039], ["As", "2a", 0, 0, 0.5317], ["O", "2a", 0, 0, 0.1465]], "relaxed_in": "r²SCAN+rVV10", "starting_structure": "a calculated one, made by putting other elements into a structure from the Materials Project or the Crystallography Open Database and relaxing it with the learned potential PET-OMat"}, "ground_state": {"method": "r²SCAN+rVV10", "program": "our DFT code", "energy_above_hull_meV_per_atom": 0, "magnetic_order": "none"}, "notes_on_the_results": {"notes": ["Aligned by the mean electrostatic potential, HSE06's valence-band top lies 0.21 eV below r²SCAN+rVV10's, and its conduction-band bottom 0.09 eV above r²SCAN+rVV10's, whose gap is 1.44 eV with the supercell's settings. These values leave out spin–orbit coupling, which narrows the ground state's gap by 0.13 eV. Unless it is said below, a deep level stays put while those edges move, so its depth changes by that edge's shift.", "At the level (0/−1) the hole is localised on and around one Sb (one with 8 Sr neighbours). Its energy is taken from the orbital that it empties, in the distorted cell with that orbital filled, since r²SCAN would spread it out, and moves with the valence-band top from r²SCAN to HSE06. It isn't known whether the defect can turn positive, since no starting structure put a second hole into the first one's distortion.", "At a charge of −1, it has 1 O at 1.97 Å, 2 As at 3.27 Å and 2 Sb at 3.55 Å, where Sr had 2 O at 2.45 Å, 2 As at 3.28 Å and 2 Sb at 3.45 Å (of which 1 O is now 2.83 Å away), and lies 0.3 Å off the site. At a charge of 0 the defect has the localised hole. 36% of its orbital is on one Sb, with 35% on another Sb, 4.7 Å away. The first Sb's 8 bonds to Sr, of 3.31 to 3.51 Å, lengthen by between 0.03 and 0.11 Å. Farther out, one Li at 3.56 Å moves most, by 0.30 Å outwards.", "At a charge of 0 the defect can capture an electron from the conduction-band bottom, which frees 1.59 eV. The atoms then move, by 3.1 amu^½ Å in mass-weighted distance, and give 0.36 eV to phonons, so the emission peaks at 1.22 eV. Of that relaxation, 0.14 eV is the correction for the cell's size, mostly for the ions' polarisation beyond it. The motion and its forces are only those within the cell. By the forces that set off that motion, the phonons' mean energy is 25 meV, and so the Huang–Rhys factor is 14. That makes the band 0.23 eV wide at half its height in the cold, and 0.34 eV at 300 K. The two states' parabolas cross 1.0 eV up, which is the classical barrier to capture without light. Any error in HSE06's gap passes into these energies. Stiff modes rule the phonons' mean energy, so the Huang–Rhys factor is a lower bound. In our tests in GaN, this method's emission peaks were 0.15 to 0.9 eV too low.", "With the Fermi level at the valence-band top, the formation energy is 7.64 eV at a charge of +1. By these runs that charge is never stable, and in a larger cell the defect may not keep it.", "O₂ is taken as no richer than at 1000 K and 1 bar, and all else is at 0 K. With the Fermi level less than 0.41 eV below the conduction-band bottom its energy is below zero, so it would form until it had pushed the Fermi level back."]}, "run_times": {"this_property": ["Our DFT code, r²SCAN single point, 2 runs (7 atoms): 9 s (75 k-points) and 14 s (243 k-points) on 4 vCPUs (AMD EPYC).", "Our DFT code, r²SCAN single point with band energies, 6 runs (7 atoms, 75 k-points): from 7 s (bands at 6 k-points) to 19 s (bands at 50 k-points) on 4 vCPUs (AMD EPYC), summing to 62 s.", "Our DFT code, HSE06 single point (7 atoms, 72 k-points): 33 s on 16 vCPUs (AMD EPYC).", "Our DFT code, r²SCAN single point with band energies (7 atoms, 147 k-points, bands at 4 k-points): 13 s on 4 vCPUs (Intel Xeon).", "Our DFT code, r²SCAN DFPT Γ-point phonons, permittivity and Born charges with their ground state (7 atoms, 72 k-points, 576-point k-mesh for the density and further k-points of its own for the field's response): 1.9 min on 16 vCPUs (Intel Xeon).", "pydefect, finite-size charge corrections, 18 runs: 2 to 3 s each on 4 vCPUs, summing to 41 s.", "Its runs, timed or not, include those on the perfect crystal, and any on an element, but not those behind its hull of competing phases."]}}